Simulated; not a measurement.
{"formula": "Ce3NiPt2InSn2", "space_group": "Amm2", "property": "magnetic ground state among collinear orders", "method": {"name": "r²SCAN", "program": "dft", "known_error": "On compounds of Ce, Yb and the actinides in our tests, it told rightly whether a magnet has a net moment or is an antiferromagnet in 29 of 41, and gave moments to 30 of 43 that have no magnetic order. Its competing phases and elements may have used any of our builds. Put on one zero, their energies agreed within 0.13 meV per atom in nine of ten, but about one magnetic run in fifty ended in another state."}, "notes": ["The moments are spins alone, and a site's is that within a sphere whose radius is about 0.4 of its atom's shortest bond.", "A label such as Ce1 counts that element's sites, in the structure's order.", "The values with spin–orbit coupling rest on a further run, with no atom moved and the spins started along c. All the others leave it out. A small change in Ce's spin doesn't show that the coupling matters little.", "r²SCAN leaves the 4f electron of trivalent Ce at the Fermi level, which can make an insulator a metal. A partly filled 4f shell has several states in r²SCAN, and a calculation can end in one that is up to 0.1 eV per atom above the lowest.", "r²SCAN can give a metal moments that are too large, or that the real one lacks, and can choose the wrong order.", "The moment on Ce is the spin alone, without the orbital moment, which opposes the spin and is usually larger."], "caution": "Some of these results are doubtful; see the notes after them.", "values": {"magnetic_order": "antiferromagnetic", "kind_of_order_is_decided_in_this_method": false, "net_moment_μB_per_formula_unit": 0.0, "site_moments_μB": {"Ce1": [0.89, -0.89], "Ce2": [0.92, -0.92], "Ni": [0.04, -0.04]}, "with_spin_orbit": {"sizes_of_spin_moments_μB": {"Ce": 0.88}}, "without_it_on_the_same_k_points": {"sizes_of_spin_moments_μB": {"Ce": {"from": 0.79, "to": 0.92}}}, "list_of_orders": [{"order": "the ground state's order (spins opposed in none of the Ce1–Ce2 pairs at 3.95 Å, all of the Ce1–Ce1 pairs at 4.07 Å and none of the Ce1–Ce2 pairs at 5.45 Å)", "energy_meV_per_magnetic_atom": -1.4}, {"order": "spins opposed in 1/4 of the Ce1–Ce2 pairs at 3.95 Å, all of the Ce1–Ce1 pairs at 4.07 Å and all of the Ce1–Ce2 pairs at 5.45 Å", "energy_meV_per_magnetic_atom": -1.0}, {"order": "spins opposed in half of the Ce1–Ce2 pairs at 3.95 Å, all of the Ce1–Ce1 pairs at 4.07 Å and none of the Ce1–Ce2 pairs at 5.45 Å", "energy_meV_per_magnetic_atom": -0.6}, {"order": "spins opposed in all of the Ce1–Ce2 pairs at 3.95 Å, all of the Ce1–Ce1 pairs at 4.07 Å and all of the Ce1–Ce2 pairs at 5.45 Å", "energy_meV_per_magnetic_atom": -0.2}, {"order": "parallel spins", "energy_meV_per_magnetic_atom": 0}]}, "structure": {"cell": {"a": 4.068, "b": 13.139, "c": 7.582}, "sites": [["Ce", "2a", 0, 0, 0], ["Ce", "4d", 0, 0.2074, 0.3769], ["Ni", "2a", 0, 0, 0.5955], ["Pt", "4e", 0.5, 0.1658, 0.0852], ["In", "2b", 0.5, 0, 0.345], ["Sn", "4e", 0.5, 0.1196, 0.703]], "relaxed_in": "r²SCAN", "starting_structure": "a calculated one from the Open Quantum Materials Database"}, "ground_state": {"method": "r²SCAN", "program": "dft", "energy_above_hull_meV_per_atom": 0}, "notes_on_the_results": {"notes": ["By their coarse meshes of k-points, the list's energies can be several meV off.", "The magnetic order is undecided, since the lowest states are too close to rank with confidence. One of them has a net moment of 2.8 μB per formula unit, and the values are for another. Spins are parallel out to 3.95 Å, and opposed in all of the Ce1–Ce1 pairs at 4.07 Å and in all of the Ce2–Ce2 pairs at 4.07 Å. The spins form alternating (100) layers, 4.1 Å apart.", "This is the lowest state found from 11 collinear starts. The list's distances and energies, per Ce, are from rougher runs with fewer k-points, on the structure relaxed from parallel spins. With the full k-points, and relaxed only where that promised a gain, this state lies 0.9 meV per Ce below parallel spins. Relaxing this order promised next to no gain, so its structure is the one to which the parallel start relaxed. The list leaves out further states, from −0.2 up.", "Spin–orbit coupling takes the ground state's density of states at the Fermi level from 0.81 to 1.19 per eV per atom. So large a change may come from a sharp peak, and is then unreliable."]}}